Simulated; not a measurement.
{"title": "On fluorinated α-Al₂O₃(0001), with 15.3 F per nm², one Al atom takes 1 acnac in exchange for the surface's halide", "sort": "ligand exchange", "process": "A model of a step in thermal atomic layer etching. Materials and reagents are varied systematically, so this pair needn't be a known or workable etch.", "surface": "fluorinated α-Al₂O₃(0001), with 15.3 F per nm². The reacting atom is one of the top Al atoms, chosen for its bonds to F. It starts with 3 O and 3 F as neighbours, of which no F is terminal.", "notation": "Each energy is that of its equation's right side less the left, so it's negative where energy is released. What isn't in square brackets is a gas. acnac is 4-iminopent-2-en-2-olate.", "series": [{"series": "On fluorides and fluorinated surfaces, a metal atom takes 1 acnac in exchange for the surface's halide", "what_changes": "the surface", "here": "fluorinated α-Al₂O₃(0001), with 15.3 F per nm²"}, {"series": "On fluorinated α-Al₂O₃(0001), with 15.3 F per nm², one Al atom takes 1 of an anionic ligand in exchange for the surface's halide", "what_changes": "the ligand", "here": "acnac"}, {"series": "On fluorinated α-Al₂O₃(0001), with 15.3 F per nm², one Al atom takes one acnac after another", "what_changes": "their number", "here": 1}], "method": {"slab": "The slab was cut from the bulk crystal, with 4 Al–O₃–Al layers, of which the lowest is held. Each outer Al and its three O were replaced by three F. Its back has the same ending, which is held too. For this record DFT relaxed all but the 28 held atoms of the slab's 126 (Al₄₂O₄₂F₄₂), in a periodic cell of 12.58 by 12.58 Å at 120° (1.37 nm²) that is 25 Å high.", "dft": "Plane-wave PAW DFT in our DFT code, with a cutoff of 570 eV (around which the plane waves fade out), the Γ point alone, Gaussian smearing of 0.02 eV and a dipole correction. Each gas is one molecule in a box, at the same cutoff. Structures were converged on r²SCAN+rVV10's own forces, to 0.03 eV/Å unless a doubt says otherwise, by our optimiser, in which a learned potential only chooses the next point. Each energy is then a single point with a search for lower electronic states, magnetic ones included. The values in HSE06-D3(BJ), rev-vdW-DF2, RPBE and ωB97M-V are such single points on r²SCAN+rVV10's structures, and not those methods' own minima or saddles. RPBE has no dispersion term, so can put a state that dispersion binds, as it does a large adsorbed molecule, far too high.", "search": "Each changed surface was searched with the potential PET-MAD-S 1.6, learned from r²SCAN without spin, with D3(BJ) added, in 144 to 480 relaxations from random starts, short hot dynamics, ligands placed anew and hops of anions. Only forms in which every ligand is whole and bonded to the reacting atom, and no other metal atom has moved by over 1.6 Å, were counted. Those counts include a deeper search, from new starts and with more moves of anions, for the surface without its Al atom and 3 F. The vacancy was also searched without the limit on moves, which gained 0.1 eV at most. More starts were then made from these states' forms and their relatives' (with other ligands, or more or fewer, on this slab or a like one), and most were first relaxed and ranked with a second learned potential. Such a start led DFT to the given form of [the surface with 1 acnac on its Al atom and 1 F fewer]. This record's counts and times leave out that ranking, and the starts that weren't kept. Molecules' shapes and spins were searched with the learned potential OrbMol-v2. DFT relaxed the lowest one or few of each, and its own lowest is given. A lower form may exist."}, "known_errors": ["This sort missed our check against the temperatures at which chlorosilanes and TiCl₄ begin to etch fluoride powders, which tests only an order. Over 17 cases, the energy of an atom's whole removal from one flat face in r²SCAN+rVV10 put 28 of 38 like pairs (74%) in the measured order, where the mark was 75% and chance gives 50%. Those cases rest on seven slabs, and no other ligand or sort of surface was tested.", "A search with twice the effort and another seed led DFT to a form of one of the changed surfaces over 0.1 eV lower in 11 of 46 repeated cases (by up to 1.33 eV). Those repeats were made without any deeper search. On halides, slabs with 1.5 to 2.1 times the atoms changed 12 cases' energies by 0.076 eV on average (2.1% of their mean size), and by at most 0.22. VASP, on the same structures and where it found the same total moments, changed 26 cases' energies by 0.035 eV on average (1.3% of their mean size), and by at most 0.18. A finer k-mesh changed 24 cases' energies by 0.007 eV on average (0.2% of their mean size), and by at most 0.08.", "With two or more ligands on the atom, one search alone can miss a far lower form. ", "Molecules and crystals passed our check of the changes between like cases, against measured or tabulated enthalpies, which include the vibrations that these energies lack. r²SCAN+rVV10's mean errors, with their shares of the enthalpies' mean size, were 0.17 eV (5%) for 19 sublimations of halides, 0.10 eV (9%) for 13 gaseous dimers and adducts, 0.31 eV (33%) for 9 gas reactions that each exchange two to four F for Cl (half of it from InF₃ alone) and 0.33 eV (35%) for 4 reactions that form gaseous acetylacetonates. In the first two groups its values mostly lie above the enthalpies. On r²SCAN+rVV10's structures the four shares were 4, 8, 50 and 52% in HSE06-D3(BJ); 11, 10, 39 and 46% in rev-vdW-DF2; 43, 42, 41 and 53% in RPBE; 4, 5, 35 and 24% in ωB97M-V.", "Energies are electronic ones, extrapolated to no smearing, with no zero-point, thermal or entropy terms and no spin–orbit coupling. They hold for this slab and coverage, and the slab's size wasn't varied for this case.", "These are differences between minima. No barrier was calculated, nor any decomposition of the ligands, and each gas is the one written molecule, though some would condense or form larger ones."], "doubts": ["Its metal atoms are sixfold, under a closed layer of bridging F, so it's probably far less reactive than a rough fluorinated surface."], "values": [{"quantity": "energy to take up the last ligand from its acid", "definition": "[the starting surface] + Hacnac → [the surface with 1 acnac on its Al atom and 1 F fewer] + HF", "eV": {"r²SCAN+rVV10": 1.45, "HSE06-D3(BJ)": 1.37, "rev-vdW-DF2": 1.21, "RPBE": 1.1, "ωB97M-V": 1.32}, "agreement": "The 4 methods with dispersion agree on the sign, and span 0.24 eV, or 17% of r²SCAN+rVV10's value. RPBE, without dispersion, has the same sign as r²SCAN+rVV10."}, {"quantity": "energy for the atom to leave with its ligands", "definition": "[the surface with 1 acnac on its Al atom and 1 F fewer] → [the surface without its Al atom and 3 F] + AlF₂(acnac)", "eV": {"r²SCAN+rVV10": 2.33, "HSE06-D3(BJ)": 2.14, "rev-vdW-DF2": 1.85, "RPBE": 0.56, "ωB97M-V": 2.28}, "agreement": "The 4 methods with dispersion agree on the sign, and span 0.48 eV, or 21% of r²SCAN+rVV10's value. RPBE, without dispersion, has the same sign as r²SCAN+rVV10."}, {"quantity": "energy for the atom to leave as its plain halide", "definition": "[the starting surface] → [the surface without its Al atom and 3 F] + AlF₃", "eV": {"r²SCAN+rVV10": 4.86, "HSE06-D3(BJ)": 4.6, "rev-vdW-DF2": 4.01, "RPBE": 2.45, "ωB97M-V": 4.67}, "agreement": "The 4 methods with dispersion agree on the sign, and span 0.85 eV, or 17% of r²SCAN+rVV10's value. RPBE, without dispersion, has the same sign as r²SCAN+rVV10."}, {"quantity": "energy of the whole removal from this site", "definition": "[the starting surface] + Hacnac → [the surface without its Al atom and 3 F] + AlF₂(acnac) + HF", "eV": {"r²SCAN+rVV10": 3.78, "HSE06-D3(BJ)": 3.51, "rev-vdW-DF2": 3.06, "RPBE": 1.66, "ωB97M-V": 3.6}, "agreement": "The 4 methods with dispersion agree on the sign, and span 0.72 eV, or 19% of r²SCAN+rVV10's value. RPBE, without dispersion, has the same sign as r²SCAN+rVV10."}], "notes": ["With 1 acnac, 1 of the surface's own O has changed site. That state's energy includes this, on which the methods can differ much.", "With 1 acnac, the Al atom has moved 2.5 Å from its site, and is already partly removed."], "states": {"about": "All of these are r²SCAN+rVV10's, unless a key names another method. An atom's number is its place in the cell, and a bonded neighbour is any atom within about 1.3 times the sum of the covalent radii. A slab's gap and edges are those of the whole thin slab at its k-points, surface states and underside included, so they aren't the material's own. Where a molecule has no bound empty level, its LUMO is a state of its box. The dipole is the whole cell's, and is positive where its positive end is on top. Numbers differ from state to state. Positions are those of the reacting atom, its ligands and their bonded neighbours, or of the atoms around a vacancy, with the vacuum along +z.", "each": [{"state": "the starting surface", "formula": "Al₄₂O₄₂F₄₂", "bonded_neighbours_Å": {"Al104": "F113 1.76, F116 1.76, F120 1.76, O79 1.92, O74 1.92, O73 1.92"}, "bonds_that_tie_it_to_the_surface_Å": {"Al104": [1.76, 1.76, 1.76, 1.92, 1.92, 1.92]}, "bader_charges_e": {"Al104": 2.62}, "gap_eV": {"r²SCAN+rVV10": 7.71, "HSE06-D3(BJ)": 8.7}, "band_edges_from_the_vacuum_eV": {"r²SCAN+rVV10": {"highest_filled": -9.32, "lowest_empty": -1.61}, "HSE06-D3(BJ)": {"highest_filled": -10.19, "lowest_empty": -1.5}}, "dipole_e_Å": -0.04, "positions_Å": "O73 1.11 0.96 10.24; O74 0.28 -1.44 10.24; O79 -1.39 0.48 10.24; Al104 0.00 0.00 11.48; F113 1.52 -0.31 12.31; F116 -1.03 -1.15 12.31; F120 -0.49 1.47 12.31"}, {"state": "the surface with 1 acnac on its Al atom and 1 F fewer", "formula": "Al₄₂C₅H₈NO₄₃F₄₁", "other_starts_relaxed_by_dft_lie_higher_by_eV": [0.17, 0.18, 0.18, 0.66], "bonded_neighbours_Å": {"Al104": "F113 1.77, F116 1.89, O74 1.77, O126 1.80, N132 1.88"}, "bonds_that_tie_it_to_the_surface_Å": {"Al104": [1.77, 1.77, 1.89]}, "ligands'_bonds_to_metal_atoms_Å": ["acnac: O126–Al104 1.80, N132–Al104 1.88"], "rise_from_its_starting_place_Å": 1.85, "bader_charges_e": {"Al104": 2.6, "O126": -1.35, "N132": -1.46, "sum over the ligands": -0.8}, "gap_eV": {"r²SCAN+rVV10": 3.77, "HSE06-D3(BJ)": 4.58}, "band_edges_from_the_vacuum_eV": {"r²SCAN+rVV10": {"highest_filled": -5.91, "lowest_empty": -2.14}, "HSE06-D3(BJ)": {"highest_filled": -6.38, "lowest_empty": -1.8}}, "dipole_e_Å": 1.2, "positions_Å": "O74 0.42 -3.07 12.37; Al104 0.57 -1.59 13.32; F113 1.50 -0.43 12.36; F116 -0.98 -1.15 12.31; O126 1.89 -2.10 14.43; C127 2.22 -1.68 15.60; C128 3.53 -2.16 16.11; C129 1.41 -0.84 16.35; C130 0.15 -0.40 15.92; C131 -0.69 0.46 16.81; N132 -0.33 -0.72 14.72; H133 3.53 -3.25 16.13; H134 4.31 -1.87 15.40; H135 3.77 -1.77 17.10; H136 1.75 -0.53 17.33; H137 -0.22 0.63 17.77; H138 -0.87 1.42 16.33; H139 -1.66 -0.01 16.98; H140 -1.26 -0.33 14.55"}, {"state": "Hacnac", "formula": "C₅H₉NO", "bonded_neighbours_Å": {"H1": "N8 1.02"}, "bader_charges_e": {"H1": 0.51, "O2": -1.21, "N8": -1.28}}, {"state": "HF", "formula": "HF", "bonded_neighbours_Å": {"H1": "F2 0.92"}, "bader_charges_e": {"H1": 0.72, "F2": -0.72}}, {"state": "the surface without its Al atom and 3 F", "formula": "Al₄₁O₄₂F₃₉", "bonded_neighbours_Å": {"O74": "Al96 1.75, Al70 1.79, Al62 1.88", "O79": "Al92 1.75, Al69 1.79, Al62 1.88", "O73": "Al95 1.75, Al67 1.79, Al62 1.88", "Al96": "O74 1.75, O78 1.82, O83 1.86, F112 1.85, F118 1.86", "Al92": "O79 1.75, O76 1.82, O82 1.86, F106 1.85, F116 1.86", "Al95": "O73 1.75, O81 1.82, O88 1.86, F115 1.85, F111 1.86", "F116": "Al103 1.78, Al92 1.86", "F111": "Al99 1.78, Al95 1.86"}, "gap_eV": {"r²SCAN+rVV10": 6.72, "HSE06-D3(BJ)": 7.78}, "dipole_e_Å": 0.28, "positions_Å": "O73 7.45 11.89 10.23; O74 6.58 9.39 10.23; O79 4.84 11.39 10.23; Al92 4.46 12.93 10.98; Al95 8.96 11.46 10.98; Al96 5.44 8.29 10.98; F111 8.82 12.80 12.26; F116 3.37 12.13 12.26"}, {"state": "AlF₂(acnac)", "formula": "AlC₅H₈NOF₂", "bonded_neighbours_Å": {"Al1": "F3 1.65, F2 1.65, O4 1.78, N10 1.88"}, "bader_charges_e": {"Al1": 2.59, "F2": -0.89, "F3": -0.89, "O4": -1.36, "N10": -1.45}, "homo_lumo_gap_eV": {"r²SCAN+rVV10": 3.77, "HSE06-D3(BJ)": 4.58}, "positions_Å": "Al1 7.26 10.91 7.54; F2 6.04 11.88 8.07; F3 7.81 11.25 6.01; O4 8.60 10.83 8.71; C5 9.02 9.81 9.37; C6 10.17 10.07 10.28; C7 8.46 8.54 9.28; C8 7.36 8.21 8.45; C9 6.84 6.81 8.50; N10 6.77 9.10 7.67; H11 9.89 10.85 11.00; H12 10.50 9.18 10.81; H13 11.00 10.48 9.69; H14 8.88 7.75 9.88; H15 6.14 6.72 9.33; H16 6.32 6.55 7.58; H17 7.64 6.10 8.67; H18 6.00 8.70 7.14"}, {"state": "AlF₃", "formula": "AlF₃", "bonded_neighbours_Å": {"Al1": "F4 1.63, F3 1.63, F2 1.63"}, "bader_charges_e": {"Al1": 2.6, "F4": -0.87}}]}, "run_times": ["r²SCAN+rVV10 relaxation in our DFT code, with the learned potential PET-MAD choosing the steps, 8 runs (122 to 140 atoms): 31 to 131 s each on 16 vCPUs (AMD EPYC, AMD EPYC 9755, Intel Xeon).", "r²SCAN+rVV10 single point in our DFT code, with a search for lower electronic states, 8 runs (122 to 140 atoms): 44 to 204 s each on 16 vCPUs (AMD EPYC, AMD EPYC 9755, Intel Xeon).", "search for low forms with the learned potential PET-MAD and D3(BJ), 5 runs (122 to 140 atoms): 1,333 to 4,270 s each on 16 vCPUs (AMD EPYC, Intel Xeon).", "search for low forms with the learned potential PET-MAD and D3(BJ) (126 atoms): 1,660 s on 32 vCPUs (Intel Xeon).", "rev-vdW-DF2 single point in our DFT code, with a search for lower electronic states, 4 runs (122 to 140 atoms): 33 to 86 s each on 16 vCPUs (AMD EPYC, AMD EPYC 9755, Intel Xeon).", "RPBE single point in our DFT code, with a search for lower electronic states, 4 runs (122 to 140 atoms): 27 to 55 s each on 16 vCPUs (AMD EPYC, AMD EPYC 9755).", "HSE06-D3(BJ) single point in our DFT code, with a search for lower electronic states, 3 runs (122 to 126 atoms): 11 to 13 s each on one H200.", "ωB97M-V single point in our DFT code, with a search for lower electronic states, 3 runs (122 to 126 atoms): 25 to 26 s each on one H200.", "HSE06-D3(BJ) single point in our DFT code, with a search for lower electronic states (140 atoms): 16 s on one H100.", "ωB97M-V single point in our DFT code, with a search for lower electronic states (140 atoms): 29 s on one H100.", "search for a molecule's low forms with the learned potential OrbMol-v2, 4 runs (2 to 18 atoms): 16 to 68 s each on 8 vCPUs (AMD EPYC, Intel Xeon).", "r²SCAN+rVV10 relaxation of a molecule in our DFT code, with the learned potential OrbMol-v2 choosing the steps, 4 runs (2 to 18 atoms): 12 to 68 s each on 16 vCPUs (AMD EPYC, Intel Xeon).", "r²SCAN+rVV10 single point of a molecule in our DFT code, with a search for lower electronic states, 4 runs (2 to 18 atoms): 29 to 140 s each on 8 vCPUs (AMD EPYC, Intel Xeon).", "rev-vdW-DF2 single point of a molecule in our DFT code, with a search for lower electronic states, 4 runs (2 to 18 atoms): 18 to 318 s each on 8 vCPUs (AMD EPYC, Intel Xeon).", "RPBE single point of a molecule in our DFT code, with a search for lower electronic states, 4 runs (2 to 18 atoms): 9 to 197 s each on 8 vCPUs (AMD EPYC, Intel Xeon).", "HSE06-D3(BJ) single point of a molecule in our DFT code, with a search for lower electronic states (16 atoms): 19 s on one H200.", "ωB97M-V single point of a molecule in our DFT code, with a search for lower electronic states (16 atoms): 20 s on one H200.", "HSE06-D3(BJ) single point of a molecule in our DFT code, with a search for lower electronic states, 2 runs (2 to 4 atoms): 19 to 20 s each on 8 vCPUs (AMD EPYC).", "ωB97M-V single point of a molecule in our DFT code, with a search for lower electronic states, 2 runs (2 to 4 atoms): 63 to 66 s each on 8 vCPUs (AMD EPYC).", "HSE06-D3(BJ) single point of a molecule in our DFT code, with a search for lower electronic states (18 atoms): 53 s on 16 vCPUs (Intel Xeon 6975P-C).", "ωB97M-V single point of a molecule in our DFT code, with a search for lower electronic states (18 atoms): 131 s on 16 vCPUs (AMD EPYC)."]}